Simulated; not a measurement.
{"step": "Ni(dmap)2* + H* → Ni(dmap)* + Hdmap*", "abbreviations": {"Hdmap": "1-dimethylamino-2-propanol, C5H13NO", "dmap": "1-dimethylamino-2-propoxide, C5H12NO"}, "face": "NiAl(100)", "about": "Part of a network of reactions for the thermal atomic layer deposition of NiAl on itself. The slab was cut from the crystal at rev-vdW-DF2's lattice (a = 2.881 Å), and is 8.6 Å thick, with its lowest 57% of atoms held and Al outermost. In rev-vdW-DF2 its surface energy is 26% above that of the lowest face that was tried, (110), at chemical potentials midway between those of the film's equilibria with its two neighbouring solids. In rev-vdW-DF2's tests of this slab with Cl, CO and an adatom, a finer k-mesh than the energies' moved an energy of adsorption by up to 0.02 eV (1.4%), a wider cell (where the site was the same) by 0.007 eV (0.4%), and more held layers by 0.03 eV (1.9%), where the percentages are of those energies' mean size.", "method": "Plane-wave PAW DFT in our DFT code. rev-vdW-DF2 made the structures and vibrations, from starts that learned potentials proposed, and r²SCAN+rVV10, optB88-vdW and RPBE are single points on those structures. optB88-vdW is close kin to rev-vdW-DF2, so their agreement shows little, and RPBE has no dispersion, so it binds large fragments too weakly. A star marks what is adsorbed. Each fragment is alone in its cell on a clean face, where a film that grows is crowded and rough. Energies are electronic, with no zero-point energy unless they say so. The slab is Al72Ni54, with its lowest 72 atoms held, in a cell of 1.49 nm² by 27.5 Å, with a dipole correction. Its k-mesh is 2×2 shifted for structures and 3×3 shifted for energies, which are extrapolated from a Gaussian smearing of 0.2 eV. Each energy had a search for lower electronic states. rev-vdW-DF2's also tested for a magnet, and the other methods have spin only where it found one. Reactants and products are each at their lowest found, and apart, from runs that aren't among those timed here. For a metal complex that any cycle doses, a whole silane, H2, O2, O3 and N2O, that is only among the forms in which it lands from the gas.", "search": "The learned potential PET-MAD began 64 scans, and refined the lowest. Another learned potential climbed from 32 copies of the lowest tops.", "known_errors": ["Against 9 binding energies of H, O and small molecules on Ru, Rh and Ir, derived from measurements, the mean absolute error was 0.33 eV (29% of the mean size) in rev-vdW-DF2, 0.49 (43%) in r²SCAN+rVV10, 0.33 (29%) in optB88-vdW and 0.29 (25%) in RPBE. In rev-vdW-DF2, all of them were too strong. RPBE's error is mostly that of NH₃ and two alkanes, which it binds too weakly or not at all. In rev-vdW-DF2, 7 differences between them of over 0.2 eV (0.61 on average) were 25% off, and 100% had the right sign. So rev-vdW-DF2 missed our pass mark (0.2 eV and 25%, with differences under 50% off and 85% right in sign). Trends between faces are barely tested. No measured case had a halogen, a precursor or a large ligand, or was on Mo or a compound.", "In all 26 whole reactions that were checked against tabulated enthalpies (of metal halides, carbonyls and RuO₄), all four methods put the way from the gaseous precursor to the film too far uphill, by a mean 1.6 to 1.9 eV a molecule (47% to 57% of the mean size). Their spread doesn't show this error, and how it's shared among the steps is unknown.", "A random 162 steps were searched again on PET-MAD alone, about three times as hard and from another seed. In rev-vdW-DF2 its top was over 0.1 eV lower (about 14% of a typical barrier) in 24, and that much higher in 11. Only 10 of the lower ones were converged saddles that lead to the products, and those were at most 0.5 eV lower.", "As a test of the program alone, VASP made r²SCAN+rVV10 single points on the same structures for 1099 steps of smaller fragments without spin. Its barriers differed from our DFT code's by a mean 0.004 eV (0.6% of their mean size), and by at most 0.03."], "outcome": "Its barrier is unknown, which doesn't show that the step is slow. DFT converged no saddle on the lowest proposed path, and gave no sound estimate of its top.", "reaction_energy_eV": {"rev-vdW-DF2": 0.8, "r²SCAN+rVV10": 0.91, "optB88-vdW": 0.97, "RPBE": 0.45, "range": "0.52 eV, 66% of their mean size (0.17 eV without RPBE)", "signs": "agree"}, "notes": ["Whatever has over nine atoms other than H is in a wider cell than the rest. Each energy is taken against its own cell's clean slab."], "run_times": ["a search for a fragment's poses with the learned potential PET-MAD (165 atoms): 1,533 s on 16 vCPUs (Intel Xeon).", "a search for a step's saddles with the learned potential PET-MAD (166 atoms): 8,233 s on 16 vCPUs (Intel Xeon).", "rev-vdW-DF2 search for a saddle and its ends in our DFT code, with the learned potential PET-MAD choosing the steps (166 atoms): 5,987 s on 16 vCPUs (Intel Xeon).", "rev-vdW-DF2 relaxation of a slab in our DFT code (126 atoms): 69 s on 16 vCPUs (Intel Xeon).", "rev-vdW-DF2 single point on a slab in our DFT code, with a search for lower electronic states, 2 runs (126 atoms): 41 to 721 s each on 16 vCPUs (AMD EPYC).", "r²SCAN+rVV10 single point on a slab in our DFT code, with a search for lower electronic states (126 atoms): 311 s on 16 vCPUs (Intel Xeon).", "optB88-vdW single point on a slab in our DFT code, with a search for lower electronic states (126 atoms): 259 s on 16 vCPUs (Intel Xeon).", "RPBE single point on a slab in our DFT code, with a search for lower electronic states (126 atoms): 196 s on 16 vCPUs (Intel Xeon).", "searches for saddles and their ends with a learned potential, and not DFT (166 atoms): 33 s on one shared H100.", "rev-vdW-DF2 relaxation of a held top in our DFT code, with the learned potential PET-MAD choosing the steps (166 atoms): 129 s on 16 vCPUs (AMD EPYC)."]}